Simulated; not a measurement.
{"formula": "Sr3Ag2Au9", "space_group": "Immm", "property": "electric field gradients and quadrupole couplings", "method": {"name": "r²SCAN", "program": "dft", "known_error": "These runs use's own PAW data, which differ from the ground state's."}, "notes": ["The gradients are for atoms at rest. Vzz is the tensor's principal value of largest size. A coupling is the size of eQVzz/h, for the isotope's tabulated quadrupole moment Q (Stone, IAEA, INDC(NDS)-0833, 2021). A site's number counts its element's sites in the structure's order.", "Spin–orbit coupling is left out, which can move the gradients at and beside Au. In our tests it moved some heavy elements' by next to nothing, and Bi's in Bi₂Se₃ by over half."], "caution": "Some of these results are doubtful; see the notes after them.", "values": {"sites": {"Sr1": {"Vzz_1e21_V_per_m2": 1.66, "asymmetry": 0.48, "isotope": "87Sr", "quadrupole_coupling_size_MHz": 12.2, "highest_NQR_line_MHz": 2.0}, "Sr2": {"Vzz_1e21_V_per_m2": 0.96, "asymmetry": 0.91, "isotope": "87Sr", "quadrupole_coupling_size_MHz": 7.1, "highest_NQR_line_MHz": 1.1}, "Ag": {"Vzz_1e21_V_per_m2": 4.74, "asymmetry": 0.94}, "Au1": {"Vzz_1e21_V_per_m2": -17.3, "asymmetry": 0.13, "Vzz_axis": "along b", "isotope": "197Au", "quadrupole_coupling_size_MHz": 228, "highest_NQR_line_MHz": 114}, "Au2": {"Vzz_1e21_V_per_m2": 19.6, "asymmetry": 0.07, "Vzz_axis": "at 73° to its shortest bond (to Au)", "isotope": "197Au", "quadrupole_coupling_size_MHz": 260, "highest_NQR_line_MHz": 130}, "Au3": {"Vzz_1e21_V_per_m2": -15.0, "asymmetry": 0.82, "Vzz_axis": "towards a neighbouring Au", "isotope": "197Au", "quadrupole_coupling_size_MHz": 198, "highest_NQR_line_MHz": 109}}}, "structure": {"cell": {"a": 4.602, "b": 9.923, "c": 13.71}, "sites": [["Sr", "2a", 0, 0, 0], ["Sr", "4i", 0, 0, 0.2975], ["Ag", "4h", 0, 0.1854, 0.5], ["Au", "2d", 0.5, 0, 0.5], ["Au", "8l", 0, 0.2809, 0.1259], ["Au", "8l", 0, 0.3627, 0.3357]], "relaxed_in": "r²SCAN", "starting_structure": "a calculated one from the Alexandria database"}, "ground_state": {"method": "r²SCAN", "program": "dft", "energy_above_hull_meV_per_atom": 11, "magnetic_order": "none"}, "notes_on_the_results": {"notes": ["By Löwdin's projections in the DFT code, Au1's d orbitals hold 9.76 electrons, and dxy + dx²−y² − (dxz + dyz)/2 − dz² is +0.02, with z along the axis of Vzz; Au2's d orbitals hold 9.76 electrons, and dxy + dx²−y² − (dxz + dyz)/2 − dz² is −0.01, with z along the axis of Vzz; Au3's d orbitals hold 9.75 electrons, and dxy + dx²−y² − (dxz + dyz)/2 − dz² is +0.01, with z along the axis of Vzz. These counts move charge from anions to cations, so they compare only between sites with like neighbours, and to about 0.03 electron. A positive imbalance makes Vzz more positive, but uneven p orbitals, which aren't counted, often outweigh it.", "The gradient at Au1, Au2 and Au3 is less sure than the known error says. Those of linear gold(I) were 11 to 38% too small, and those of square-planar gold(III) up to 1.9 mm/s off, most of all where the measured one is near zero.", "At Sr1, Sr2 and Ag, a coarser mesh of k-points may change the gradient by up to a quarter, or by 0.04 × 10²¹ V/m² where it is small.", "Where the asymmetry is near 1, Vzz's sign and axis say little."]}, "run_times": {"this_property": ["r²SCAN single point with electric field gradients (14 atoms, 675 k-points): 2.0 min on 4 vCPUs (Intel Xeon).", "r²SCAN single point with electric field gradients on a coarser k-mesh as a check (14 atoms, 288 k-points): 97 s on 4 vCPUs (Intel Xeon).", "r²SCAN single point (14 atoms, 288 k-points): 25 s on 16 vCPUs (Intel Xeon).", "Together these used 21 vCPU-minutes."]}}